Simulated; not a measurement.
{"formula": "SnTe", "space_group": "Pnma", "property": "barrier to an ion's migration", "of": {"ion": "Te", "charge": -2, "mechanism": "vacancy", "path": "the easiest"}, "method": {"name": "HSE06 in a supercell, on paths from nudged elastic bands in the learned potential PET-MAD", "program": "The DFT code, with UPET 0.3.1 and ASE 3.30 for the paths", "known_error": "In our tests on 21 barriers of charged defects in insulators, nearly all of them vacancies, HSE06 missed the measured one by 0.16 eV on average and was too low in 17, where r²SCAN missed by 0.13 eV."}, "notes": ["The barrier is the least energy, above the lowest form of one isolated vacancy, at which the hops that were found join into an endless path. The energy to make the vacancy, its binding to other defects, and zero-point motion are left out.", "The potential's own figures and the size corrections come from structures that the learned potential PET-MAD relaxed and DFT didn't. The potential was trained on r²SCAN, and has no notion of charge.", "Each energy has its own size correction, for the strain between the defect and its periodic copies, which the potential finds in a cell of 320 atoms. By a sum over point charges, the charge's interaction with its copies makes the barrier too high by about 0.5 eV divided by the static permittivity, which wasn't calculated.", "HSE06 samples the supercell's whole zone with a mesh of 4 k-points.", "The search follows a limited number of forms and hops, and can miss a lower path.", "Fixed settings of the search for hops, unless a run says otherwise: BFGS relaxes the defect's forms to 0.015 eV/Å or for 150 steps, whichever comes first. Each hop is first relaxed halfway along, in up to 5 of the roomiest ways past the atoms in between. Only hops that may bear on a barrier, and a few more, get a band, by one of those ways. Another way gets one only if its middle lies below that band's top, so a lower way can be missed. A band starts with 5 to 9 images between its ends, and has springs of 1 eV/Å² and the improved tangent. FIRE moves it to 0.3 eV/Å or for 25 steps, and then, with its top image climbing and looser limits for the others, to 0.04 eV/Å or for 80 steps. A band that passes a resting place is split there. A top image that hasn't settled is then moved on its own, by BFGS. A hop is given up if its ends relax to other places, if over 0.12 eV/Å is left on its top image, or if an atom jumps over 2.2 Å between images. In a larger cell BFGS relaxes each form and saddle to 0.01 eV/Å or for 110 steps, with a saddle kept from moving along its unstable mode, or along its band if none is found. It counts as lost there if its fastest atom's distance to one of its 4 nearest neighbours changes by over 0.3 Å. Any band still running 120 minutes into the search is stopped, and so is any relaxation at 180 minutes.", "Fixed settings of the denser bands in PET-MAD: up to 12 hops that still have no saddle, and may decide the easiest path or the barrier that was asked for, get such bands from two starts, and keep the lower. Those have 7 to 35 images between their ends, whatever number the run has set, and springs of 5 eV/Å². FIRE moves them whole for up to 250 steps, and only then do their top images climb, by BFGS. They are given up 220 minutes into the search, and in this potential the search's other two limits on time are 180 minutes longer than usual.", "Fixed settings of DFT's correction of a hop: it takes up to 10 quasi-Newton steps, which start from the potential's force constants and move no atom over 0.2 Å. They end once the next is predicted to change the energy by under 0.02 eV, or 0.06 after the last that is allowed, and that change is added. A saddle whose first forces reach 0.15 eV/Å (rms) is also tested by a step off it, if any step is left. HSE06 takes its own such steps after the semilocal functional's, from that one's geometry and force constants wherever it has settled the cell.", "The values leave out spin–orbit coupling."], "caution": "Some of these results are doubtful; see the notes after them.", "structure": {"cell": {"a": 12.256, "b": 4.429, "c": 4.748}, "sites": [["Sn", "4c", 0.12, 0.25, 0.0922], ["Te", "4c", 0.358, 0.25, 0.0112]], "relaxed_in": "r²SCAN+rVV10", "starting_structure": "a calculated one from the Open Quantum Materials Database"}, "values": {"barrier_eV": 0.51, "path_crosses_the_crystal": "in the bc plane", "hops_calculated_in_DFT": [{"between": "two Te sites", "length_Å": 4.19, "saddle_above_the_lowest_form_eV": 0.51}], "neighbours_of_the_moving_ion": {"at_the_limiting_saddle": "3 Sn at 2.93 to 3.09 Å, 1 more Sn at 3.73 Å and 4 Te at 3.79 to 4.16 Å", "nearest_other_atom_there": "Sn at 3.87 Å", "nearest_Sn_there_had_they_not_moved": "2.25 to 3.37 Å", "nearest_Sn_when_it_is_on_its_lattice_site": "3 at 2.94 to 2.99 Å"}, "size_correction_in_the_barrier_eV": 0.0, "by_the_learned_potential_alone": {"barrier_eV": 0.67, "energies_along_the_limiting_hop_without_size_correction_eV": [0.0, 0.25, 0.48, 0.67, 0.41, 0.21, 0.27, 0.32, 0.26, 0.0], "limiting_hop_bows_by_Å": 0.3}}, "ground_state": {"method": "r²SCAN+rVV10", "program": "dft", "energy_above_hull_meV_per_atom": 13, "magnetic_order": "none"}, "notes_on_the_results": {"notes": ["The supercell has 64 atoms and repeats every 13.0 Å, with the crystal's lattice held. The vacancy is made by removing Te²⁻, against a uniform background charge, so no polaron goes with it. The lattice is r²SCAN+rVV10's, and HSE06's own could give another barrier. Nothing is added to HSE06 for the dispersion forces that the ground state's method has. The potential has no notion of charge, so its own energies may be those of another charge.", "The path passes a resting place that DFT didn't calculate, and that the potential, on a structure that it alone relaxed, puts within 0.21 eV of the lowest form. If DFT had it lower than that form, the barrier would be higher by the difference.", "In the potential, and before any correction for the cell's size, the limiting hop has a resting place on the way, 0.45 eV below the saddle.", "For comparison, r²SCAN+rVV10 by the DFT code puts the limiting saddle 0.51 eV above the same form of the vacancy, with the same correction for the cell's size, where HSE06 has 0.51.", "On the vacancy and the saddle as r²SCAN+rVV10 had relaxed them, HSE06 found forces of 0.02 and 0.04 eV/Å (rms), for which the change from relaxing, under 0.02 eV, was only estimated.", "Of 4 candidate hops, the potential has a finished band for each. With no correction for the cell's size, it has the limiting hop's top at 0.67 eV. The lowest hops that this calculation left to the potential are one of 4.13 Å, with its top at 0.90 eV; one of 4.43 Å along b, at 1.28 eV; one of 4.75 Å along c, at 1.33 eV.", "HSE06's barrier was sought only for the easiest path. In the semilocal functional, the easiest path takes 0.51 eV, and joining hops into one network in all three directions takes 1.03 eV without a size correction, by a calculation that rests partly on structures which only the potential relaxed.", "To the potential this lattice is squeezed, with a mean pressure of 0.7 GPa, which can shift its own values.", "In the supercell the potential has 0.67 eV for the saddle that limits its own easiest path, and on the same structures, with no atom moved, a second potential, PET-OMat, has 0.55 eV.", "The remaining notes are on the crystal's structure and ground state.", "The crystal lies 13 meV per atom above another structure of this formula, a measured one (COD 4031692) in space group Fm-3m.", "In r²SCAN+rVV10, a gap as narrow as this crystal's is often half the real one, or less."]}, "run_times": {"this_property": ["HSE06 single point (8 atoms, 36 k-points): 16 s on 16 vCPUs (AMD EPYC).", "HSE06 single point, 2 runs (63 atoms, 4 k-points, charged cell): 2.4 to 2.9 min each on 32 vCPUs (AMD EPYC).", "r²SCAN+rVV10 single point (8 atoms, 36 k-points): 7 s on 4 vCPUs (AMD EPYC).", "r²SCAN+rVV10 single point, 4 runs (63 atoms, 4 k-points, charged cell): 25 to 27 s each on 16 vCPUs (AMD EPYC), summing to 1.7 min.", "The learned potential PET-MAD, relaxations and nudged elastic bands for a vacancy's hops, then single points of the smaller cell in PET-OMat (63 atoms, at least 4 paths, minima and saddles relaxed again with 319 atoms): 2.8 min on 16 vCPUs (AMD EPYC).", "The learned potential PET-MAD, finite-difference Hessian to precondition DFT's steps, 2 runs (63 atoms): 1.8 to 2.0 min each on 4 vCPUs (AMD EPYC).", "Together these used 4.4 vCPU-hours."]}}